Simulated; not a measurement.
{"formula": "LiAc2HS3", "space_group": "Immm", "property": "relaxed structure and formation energy", "method": {"name": "r²SCAN", "program": "dft", "known_error": "On compounds other than oxides and halides in our tests, it missed measured formation enthalpies by 0.06 eV per atom and volumes by 1.6% on average."}, "notes": ["A learned potential took the relaxation's first steps, and DFT finished it. No distortion of lower symmetry was looked for, except any that an order of spins or orbitals brings, so the crystal may be unstable against one.", "The values with spin–orbit coupling rest on a further run, with no atom moved. All the others leave it out.", "The hull is built from a list of measured and predicted phases of these elements, in the same method. Most of those were relaxed by a learned potential and then loosely by DFT, which in a few left the potential's cell as it was.", "A label such as S1 counts that element's sites, in the structure's order.", "The formation energy is relative to bcc Li, fcc Ac, H₂ molecules and orthorhombic S₈.", "Our list of phases has no other structure of this formula, so none was compared.", "Actinium has no stable isotope, so this crystal is radioactive.", "The gap in r²SCAN is typically 20 to 30% too narrow, by our tests."], "values": {"formation_energy_eV_per_atom": -1.977, "energy_above_hull_meV_per_atom": 50, "cohesive_energy_eV_per_atom": 4.81, "band_gap_eV": 1.57, "gap_is_direct": false, "least_direct_gap_eV": 2.48, "density_g_per_cm3": 6.17, "volume_Å3_per_atom": 21.47, "magnetic_order": "none", "formation_energy_with_spin_orbit_eV_per_atom": -1.971, "band_gap_with_spin_orbit_eV": 1.58, "least_direct_gap_with_spin_orbit_eV": 2.47, "dimensions_of_bonding": 3, "is_polar": false, "nearest_neighbours_Å": {"Li–H": 2.11, "Li–S": 2.25, "Ac–S": 2.98}, "neighbours": {"Li": "2 H at 2.11 Å and 4 S (2 at 2.25 and 2 at 2.77 Å, the nearest two 180° apart) [LiH₂S₄ octahedron, uneven bonds]", "Ac": "7 S (2 at 2.98, 1 at 3.03 and 4 at 3.16 Å) and 2 H at 3.08 Å", "H": "2 Li at 2.11 Å (180° apart) and 4 Ac at 3.08 Å", "S1": "2 Li at 2.25 Å (180° apart) and 4 Ac at 2.98 Å", "S2": "1 Li at 2.77 Å and 5 Ac (1 at 3.03 and 4 at 3.16 Å)"}, "shortest_distances_of_other_pairs_Å": {"Li–Ac": 3.74}, "lowest_mixture_of_other_formulas": [{"formula": "LiAcS2", "space_group": "P2_1/c", "share_of_atoms": 0.571, "formation_energy_eV_per_atom": -2.164, "structure_is_from": "Alexandria"}, {"formula": "AcHS", "space_group": "P6_3/mmc", "share_of_atoms": 0.429, "formation_energy_eV_per_atom": -1.843, "structure_is_from": "Alexandria"}], "energy_above_that_mixture_meV_per_atom": 50}, "structure": {"cell": {"a": 4.222, "b": 4.504, "c": 15.808}, "sites": [["Li", "2a", 0, 0, 0], ["Ac", "4i", 0, 0, 0.3668], ["H", "2b", 0, 0.5, 0.5], ["S", "2d", 0.5, 0, 0.5], ["S", "4i", 0, 0, 0.175]], "relaxed_in": "r²SCAN", "before_relaxation": {"source": "a calculated one, made by putting other elements into a structure from the Materials Project or the Crystallography Open Database and relaxing it with the learned potential PET-OMat", "space_group": "Immm", "cell": {"a": 4.219, "b": 4.497, "c": 15.81}, "sites": [["Li", "2a", 0, 0, 0], ["Ac", "4i", 0, 0, 0.367], ["H", "2b", 0, 0.5, 0.5], ["S", "2d", 0.5, 0, 0.5], ["S", "4i", 0, 0, 0.1755]]}}, "notes_on_the_results": {"notes": ["Through its 2 H and 4 S, Li shares faces with 8 Ac, and corners with 4 Li (Li–H/S–Li 180°) and 2 Ac. Through its 2 H and 7 S, Ac shares faces with 4 Li and 5 Ac, edges with 4 Ac, and corners with 1 Li and 8 Ac.", "No moments survive from a start with parallel spins.", "The band gap is indirect, from the zone-boundary point k = (0, 0.5, 0.5) to a point near k = (0, 0, 0.67). The least direct gap lies at a point near k = (0, 0, 0.79). Here k is in the reciprocal axes of the conventional cell."]}, "run_times": {"relaxation_and_ground_state": ["r²SCAN single point, 2 runs (7 atoms): 4 s (48 k-points) and 15 s (64 k-points, spin-polarised) on 4 vCPUs (AMD EPYC).", "r²SCAN relaxation (7 atoms, 64 k-points, 9 steps): 34 s on 4 vCPUs (AMD EPYC).", "r²SCAN relaxation (7 atoms, 243 k-points, 4 steps): 16 s on 16 vCPUs (AMD EPYC).", "r²SCAN single point with band energies, 3 runs (7 atoms, 64 k-points): from 5 s (bands at 15 k-points) to 9 s (bands at 81 k-points) on 4 vCPUs (AMD EPYC), summing to 19 s.", "r²SCAN+SOC single point with band energies (7 atoms, 48 k-points, bands at 12 k-points): 24 s on 4 vCPUs (AMD EPYC).", "Together these used 11 vCPU-minutes."]}}